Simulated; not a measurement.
{"formula": "TiF4", "space_group": "I4/mmm", "property": "one free layer's structure and bands, and the energy to peel it off the crystal", "method": {"name": "r²SCAN+rVV10, with HSE06 for the gap that is marked so", "program": "dft", "known_error": "In our tests its exfoliation energies lay within the wide scatter of measurements for three crystals and 35% under the one measurement for a fourth, the gaps of 11 monolayers were on average a fifth narrower than tunnelling spectra give on a substrate (which itself narrows them), and the ionisation energies of three dichalcogenides were within 0.15 eV of the usual values on a substrate, so that with the narrow gaps their affinities came out 0.4 to 0.6 eV too large, while wide-gap BN's ionisation energy was 1.5 eV too small. Those tests were all without HSE06."}, "notes": ["The layer's values leave out spin–orbit coupling.", "The shortest contact between the crystal's layers is F–F.", "The layer was relaxed with about 14 Å of vacuum between its images, keeping its symmetry, and wasn't tested for distortions or unstable vibrations. Its cell is converged to about 0.3% by its stress, with any steps made between relaxations in fixed cells.", "The space group and the ground state are the bulk crystal's, as are the sizes of the errors in the later notes, though their warnings about the method hold for the layer too.", "The remaining notes are on the crystal's structure and ground state.", "The gap of a halide in r²SCAN+rVV10 is typically 25 to 35% too narrow, by our tests."], "caution": "Some of these results are doubtful; see the notes after them.", "values": {"exfoliation_energy_meV_per_Å2": 26.6, "exfoliation_energy_meV_per_atom": 80, "layer_band_gap_eV": 3.81, "layer_gap_is_direct": null, "layer_least_direct_gap_eV": 3.87, "layer_least_direct_gap_at": "Γ", "layer_band_gap_hse06_eV": 5.46, "layer_ionisation_energy_eV": 11.38, "layer_electron_affinity_eV": 7.58, "layer_magnetic_order": "none", "layer_thickness_between_outermost_nuclei_Å": 3.54, "layer_strain_when_freed_percent": 0.0, "layer_spacing_in_the_crystal_Å": 3.92, "shortest_contact_between_layers_Å": 2.76}, "structure": {"free_layer": {"layer_group_in_its_standard_setting": "p4/mmm", "cell": {"a": 3.871, "b": 3.871, "gamma": 90.0}, "columns": ["element", "x", "y", "height_Å"], "atoms": [["Ti", 0.0, 0.0, 0.0], ["F", 0.0, 0.0, -1.769], ["F", 0.0, 0.5, 0.0], ["F", 0.5, 0.0, 0.0], ["F", 0.0, 0.0, 1.769]], "relaxed_in": "r²SCAN+rVV10"}, "bulk_crystal": {"cell": {"a": 3.871, "c": 7.843}, "sites": [["Ti", "2a", 0, 0, 0], ["F", "4c", 0, 0.5, 0], ["F", "4e", 0, 0, 0.2269]], "relaxed_in": "r²SCAN+rVV10", "starting_structure": "a calculated one from the Alexandria database"}}, "ground_state": {"method": "r²SCAN+rVV10", "program": "dft", "energy_above_hull_meV_per_atom": 48, "magnetic_order": "none"}, "notes_on_the_results": {"notes": ["The layer's gap comes out indirect, with its valence top at a point 0.8 of the way from Γ to M and its conduction bottom at Γ, but by under 0.1 eV, too little for the method to settle.", "In HSE06, by the DFT code, at the same positions and without spin–orbit coupling, the layer's gap is 5.46 eV, direct or nearly so. The crystal's gap in HSE06 is 5.01 eV.", "The remaining notes are on the crystal's structure and ground state.", "The crystal lies 48 meV per atom above another structure of this formula, one from our own calculations in space group P-42_1m.", "Another structure of this formula, one from the Materials Project in space group Pnma, lies 39 meV per atom below the crystal."]}, "run_times": {"this_property": ["r²SCAN+rVV10 single point, 4 runs (5 atoms): from 4 s (252 k-points) to 7 s (36 k-points, cell with vacuum) on 4 vCPUs, summing to 25 s.", "r²SCAN+rVV10 relaxation in a fixed cell, 2 runs (5 atoms, 36 k-points, cell with vacuum): 10 s (4 steps) and 19 s (5 steps) on 4 vCPUs (Intel Xeon).", "r²SCAN+rVV10 single point with band energies, 2 runs (5 atoms, 36 k-points, cell with vacuum): 11 s (bands at 13 k-points) and 13 s (bands at 41 k-points) on 4 vCPUs (Intel Xeon).", "HSE06 single point with band energies, 2 runs (5 atoms, bands at 2 k-points): 8 s (75 k-points) and 10 s (36 k-points) on 16 vCPUs (Intel Xeon).", "Together these used 10 vCPU-minutes."]}}